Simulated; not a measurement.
{"material": "CuAu(101) on WO₂(100) (tugarinovite structure)", "family": "metal films on metallic oxides", "design": {"metal": "CuAu(101)", "substrate": "WO2(100)"}, "interface": "CuAu(101) on WO₂(100) (tugarinovite structure)", "metal_structure": "L1₀", "model": "A clean film on a clean face, at 0 K. It is strained to a common cell with at least six of its atoms to a layer, and never to a smaller one or a multiple of that, even where the two lattices match, so it usually meets the face at many different sites. The work of adhesion is the work to part them, or twice the metal's surface energy if that is less. The contact angle follows from it by the Young–Dupré equation.", "method": "r²SCAN+rVV10 with PAW at 450 eV, in the DFT code. The learned potential PET-MAD searched for the face's reconstruction and the film's placing, and DFT relaxed the lowest that it found, with the ceramic's lower half held and the film's outer layers rigid. There is no dipole correction. Each material's crystal and surface energy, and an insulator's band edges, were calculated once beforehand, and aren't among this design's timed runs.", "check_against_measurements": {"summary": "No measurement of wetting was found for these crystals, so the values are unchecked. On insulating oxides and halides, the same method's changes were 0.73 J/m² off, against 0.84 for predicting none.", "properties": {}}, "known_limit": "The work to part is the strained film's, while the metal's surface energy is the unstrained one. The contact angle, the cap on the work of adhesion and any interface energy therefore mix the two, and may be biased where the strain changes the film's area by over 5%, as it does in this cell. The size of that bias wasn't calculated. There is no Hubbard U, and no spin unless the metal is a magnet, so the oxide's metal ions at the cut face may be poorly described.", "warnings": ["The film is perfectly ordered, and none of its elements is let gather at a face. Its contact angle is only formal."], "caution": "Some of these results are doubtful; see the notes after them.", "work_of_adhesion_J_per_m2": 1.41, "work_to_part_J_per_m2": 1.41, "work_to_part_before_sides_relax_J_per_m2": 1.98, "work_to_part_by_PET_MAD_J_per_m2": 1.05, "contact_angle_degrees": 90, "metal_surface_energy_J_per_m2": 1.41, "ceramic_surface_energy_mean_of_both_faces_J_per_m2": 1.91, "first_layer_above_highest_ceramic_atom_angstrom": 1.96, "first_layer_to_nearest_ceramic_atom": {"Au–O": {"least_angstrom": 2.36, "mean_angstrom": 2.84}, "Au–W": {"least_angstrom": 2.75, "mean_angstrom": 3.02}, "Cu–O": {"least_angstrom": 1.92, "mean_angstrom": 2.46}, "Cu–W": {"least_angstrom": 2.78, "mean_angstrom": 2.96}}, "in_the_top_angstrom_of_a_cell_of_the_bare_face": "2 O and 2 W", "area_angstrom2": 138.6, "film_principal_strains": [0.0559, 0.0172], "angle_as_laid_between_film_shortest_in_plane_bond_and_face_shortest_repeat_degrees": 45.3, "k_mesh": [4, 2, 1], "crystals": ["WO₂ is indexed in P21/c, with a = 5.550 Å, b = 4.898 Å, c = 5.660 Å, β = 120.7°, as DFT relaxed it. It started from the Crystallography Open Database's entry 1548686, which PET-MAD relaxed first.", "CuAu is indexed in P4/mmm, with a = 2.845 Å, c = 3.533 Å, as DFT relaxed it. It started from the Crystallography Open Database's entry 9004223, which PET-MAD relaxed first."], "structure_relaxed_by_PET_MAD": {"cell_angstrom": [[4.898, 5.66, 0.0], [-14.695, 11.32, 0.0], [0.0, 0.0, 27.98]], "elements": ["O", "O", "O", "O", "O", "O", "O", "O", "O", "O", "W", "W", "W", "W", "W", "W", "W", "W", "W", "W", "O", "O", "O", "O", "O", "O", "O", "O", "O", "O", "O", "O", "O", "O", "O", "O", "O", "O", "O", "O", "W", "W", "W", "W", "W", "W", "W", "W", "W", "W", "O", "O", "O", "O", "O", "O", "O", "O", "O", "O", "O", "O", "O", "O", "O", "O", "O", "O", "O", "O", "W", "W", "W", "W", "W", "W", "W", "W", "W", "W", "O", "O", "O", "O", "O", "O", "O", "O", "O", "O", "O", "O", "O", "O", "O", "O", "O", "O", "O", "O", "W", "W", "W", "W", "W", "W", "W", "W", "W", "W", "O", "O", "O", "O", "O", "O", "O", "O", "O", "O", "Cu", "Cu", "Cu", "Cu", "Cu", "Cu", "Cu", "Cu", "Cu", "Cu", "Au", "Au", "Au", "Au", "Au", "Au", "Au", "Au", "Au", "Au", "Cu", "Cu", "Cu", "Cu", "Cu", "Cu", "Cu", "Cu", "Cu", "Cu", "Au", "Au", "Au", "Au", "Au", "Au", "Au", "Au", "Au", "Au", "Cu", "Cu", "Cu", "Cu", "Cu", "Cu", "Cu", "Cu", "Cu", "Cu", "Au", "Au", "Au", "Au", "Au", "Au", "Au", "Au", "Au", "Au", "Cu", "Cu", "Cu", "Cu", "Cu", "Cu", "Cu", "Cu", "Cu", "Cu", "Au", "Au", "Au", "Au", "Au", "Au", "Au", "Au", "Au", "Au"], "positions_angstrom": [[-11.131, 10.649, 5.501], [-6.232, 4.989, 5.501], [-6.232, 10.649, 5.501], [3.564, 4.989, 5.501], [-1.334, 4.989, 5.501], [-6.015, 13.479, 5.5], [-1.116, 7.819, 5.5], [-6.015, 7.819, 5.5], [-10.913, 13.479, 5.5], [-1.116, 2.159, 5.5], [-5.044, 11.872, 6.256], [-0.146, 6.212, 6.256], [-5.044, 6.212, 6.256], [-9.942, 11.872, 6.256], [-0.146, 0.552, 6.256], [-7.203, 14.703, 6.255], [-2.304, 9.043, 6.255], [-7.203, 9.043, 6.255], [2.594, 3.383, 6.255], [-2.304, 3.383, 6.255], [-8.447, 13.171, 6.683], [-3.549, 7.511, 6.683], [-8.447, 7.511, 6.683], [1.35, 1.851, 6.683], [1.35, 7.511, 6.683], [-8.698, 16.0, 6.681], [-3.8, 10.34, 6.681], [-8.698, 10.34, 6.681], [1.099, 4.68, 6.681], [-3.8, 4.68, 6.681], [-11.165, 9.509, 7.868], [-1.368, 9.509, 7.868], [-6.266, 9.509, 7.868], [-11.165, 15.168, 7.868], [-1.368, 3.849, 7.868], [-5.981, 12.338, 7.869], [-1.082, 6.678, 7.869], [-5.981, 6.678, 7.869], [-10.879, 12.338, 7.869], [-1.082, 1.018, 7.869], [-7.413, 13.58, 8.403], [-2.514, 7.92, 8.403], [-7.413, 7.92, 8.403], [-12.311, 13.58, 8.403], [-2.514, 2.26, 8.403], [-9.732, 16.41, 8.404], [-4.834, 10.75, 8.404], [-9.732, 10.75, 8.404], [0.064, 5.09, 8.404], [-4.834, 5.09, 8.404], [-8.828, 14.741, 9.163], [-3.93, 9.081, 9.163], [-8.828, 9.081, 9.163], [0.968, 3.421, 9.163], [-3.93, 3.421, 9.163], [-8.316, 11.911, 9.163], [-3.418, 6.251, 9.163], [-3.418, 11.911, 9.163], [-13.215, 11.911, 9.163], [1.481, 6.251, 9.163], [-6.392, 13.562, 10.195], [-1.481, 7.921, 10.202], [-6.38, 7.93, 10.2], [-11.288, 13.568, 10.19], [-1.489, 2.256, 10.196], [-10.758, 10.734, 10.193], [-5.848, 5.091, 10.206], [-5.855, 10.748, 10.204], [3.929, 5.082, 10.186], [-0.962, 5.091, 10.198], [-9.845, 9.033, 10.992], [-0.033, 9.062, 11.03], [-4.925, 9.073, 11.021], [-9.849, 14.707, 10.99], [-0.05, 3.397, 11.005], [-7.318, 11.876, 11.008], [-2.398, 6.236, 11.008], [-7.29, 6.236, 11.01], [-12.202, 11.873, 10.996], [2.492, 6.222, 10.998], [-8.748, 13.122, 11.484], [-3.805, 7.499, 11.501], [-8.737, 7.466, 11.488], [1.062, 1.813, 11.492], [1.08, 7.479, 11.513], [-13.317, 10.298, 11.471], [-3.495, 10.312, 11.5], [-8.423, 10.283, 11.501], [1.378, 4.649, 11.492], [-3.497, 4.646, 11.509], [-6.273, 12.299, 12.647], [-1.33, 6.642, 12.645], [-6.226, 6.692, 12.608], [-11.135, 12.292, 12.601], [3.574, 6.629, 12.586], [-10.91, 9.453, 12.594], [-1.072, 9.498, 12.682], [-5.994, 9.484, 12.661], [-10.909, 15.142, 12.595], [-1.107, 3.812, 12.644], [-12.306, 10.723, 13.209], [-2.494, 10.794, 13.26], [-7.453, 10.74, 13.23], [2.381, 5.086, 13.239], [-2.521, 5.106, 13.261], [-9.742, 13.588, 13.223], [-4.799, 7.944, 13.259], [-9.747, 7.899, 13.24], [0.085, 2.253, 13.23], [0.092, 7.918, 13.256], [-8.444, 14.825, 13.75], [-3.497, 9.204, 13.859], [-8.468, 9.159, 13.842], [1.364, 3.519, 13.759], [-3.512, 3.523, 13.894], [-8.721, 12.02, 13.846], [-3.796, 6.35, 13.774], [-3.84, 12.0, 13.771], [-13.582, 12.004, 13.791], [1.099, 6.338, 13.839], [-17.562, 20.741, 15.8], [-6.252, 13.6, 15.788], [-5.522, 8.38, 15.86], [-13.072, 20.374, 15.863], [-11.263, 16.072, 15.832], [-8.852, 12.177, 15.886], [-3.95, 14.732, 15.833], [-13.421, 17.5, 15.908], [-8.413, 17.75, 15.718], [-16.116, 16.48, 15.824], [-4.271, 11.866, 16.137], [-8.636, 15.053, 16.144], [-6.725, 10.673, 15.866], [-1.385, 11.557, 15.745], [-11.027, 18.606, 15.649], [-11.08, 13.596, 15.645], [-6.121, 16.31, 15.699], [-15.484, 19.142, 15.876], [-14.034, 14.849, 16.104], [-18.174, 18.088, 16.165], [-2.851, 11.8, 18.171], [-6.98, 15.719, 18.108], [-5.858, 11.313, 18.196], [-14.874, 23.733, 18.136], [-10.864, 19.822, 18.038], [-9.982, 15.269, 18.195], [-8.832, 10.656, 17.962], [-13.738, 19.196, 18.022], [-12.586, 14.614, 18.122], [-16.703, 18.633, 18.184], [-4.016, 9.257, 18.076], [-7.824, 13.119, 18.082], [-2.041, 14.365, 18.055], [-15.71, 21.098, 18.028], [-11.82, 17.228, 18.098], [-10.759, 12.482, 18.146], [-4.915, 13.84, 18.102], [-14.73, 16.674, 18.115], [-8.864, 17.77, 18.143], [-12.796, 21.672, 18.082], [-17.101, 20.443, 20.264], [-6.324, 13.085, 20.264], [-5.344, 8.557, 20.264], [-14.162, 21.009, 20.264], [-10.243, 17.047, 20.264], [-9.263, 12.519, 20.264], [-3.385, 13.651, 20.264], [-13.182, 16.481, 20.264], [-7.304, 17.613, 20.264], [-11.223, 21.575, 20.264], [-4.365, 11.104, 20.264], [-8.284, 15.066, 20.264], [-7.304, 10.538, 20.264], [-16.121, 22.99, 20.264], [-12.202, 19.028, 20.264], [-11.223, 14.5, 20.264], [-5.344, 15.632, 20.264], [-15.142, 18.462, 20.264], [-9.263, 19.594, 20.264], [-18.08, 17.896, 20.264], [-2.791, 10.905, 22.48], [-6.71, 14.867, 22.48], [-5.73, 10.339, 22.48], [-14.547, 22.791, 22.48], [-10.628, 18.829, 22.48], [-9.649, 14.301, 22.48], [-3.77, 15.433, 22.48], [-13.568, 18.263, 22.48], [-12.588, 13.735, 22.48], [-16.507, 17.697, 22.48], [-18.466, 19.678, 22.48], [-7.689, 12.32, 22.48], [-1.811, 13.452, 22.48], [-15.527, 20.244, 22.48], [-11.608, 16.282, 22.48], [-5.73, 17.414, 22.48], [-4.75, 12.886, 22.48], [-14.547, 15.716, 22.48], [-8.669, 16.848, 22.48], [-12.588, 20.81, 22.48]]}, "structure_relaxed_by_DFT": {"cell_angstrom": [[4.898, 5.66, 0.0], [-14.695, 11.32, 0.0], [0.0, 0.0, 27.98]], "elements": ["O", "O", "O", "O", "O", "O", "O", "O", "O", "O", "W", "W", "W", "W", "W", "W", "W", "W", "W", "W", "O", "O", "O", "O", "O", "O", "O", "O", "O", "O", "O", "O", "O", "O", "O", "O", "O", "O", "O", "O", "W", "W", "W", "W", "W", "W", "W", "W", "W", "W", "O", "O", "O", "O", "O", "O", "O", "O", "O", "O", "O", "O", "O", "O", "O", "O", "O", "O", "O", "O", "W", "W", "W", "W", "W", "W", "W", "W", "W", "W", "O", "O", "O", "O", "O", "O", "O", "O", "O", "O", "O", "O", "O", "O", "O", "O", "O", "O", "O", "O", "W", "W", "W", "W", "W", "W", "W", "W", "W", "W", "O", "O", "O", "O", "O", "O", "O", "O", "O", "O", "Cu", "Cu", "Cu", "Cu", "Cu", "Cu", "Cu", "Cu", "Cu", "Cu", "Au", "Au", "Au", "Au", "Au", "Au", "Au", "Au", "Au", "Au", "Cu", "Cu", "Cu", "Cu", "Cu", "Cu", "Cu", "Cu", "Cu", "Cu", "Au", "Au", "Au", "Au", "Au", "Au", "Au", "Au", "Au", "Au", "Cu", "Cu", "Cu", "Cu", "Cu", "Cu", "Cu", "Cu", "Cu", "Cu", "Au", "Au", "Au", "Au", "Au", "Au", "Au", "Au", "Au", "Au", "Cu", "Cu", "Cu", "Cu", "Cu", "Cu", "Cu", "Cu", "Cu", "Cu", "Au", "Au", "Au", "Au", "Au", "Au", "Au", "Au", "Au", "Au"], "positions_angstrom": [[-11.131, 10.649, 5.501], [-6.232, 4.989, 5.501], [-6.232, 10.649, 5.501], [3.564, 4.989, 5.501], [-1.334, 4.989, 5.501], [-6.015, 13.479, 5.5], [-1.116, 7.819, 5.5], [-6.015, 7.819, 5.5], [-10.913, 13.479, 5.5], [-1.116, 2.159, 5.5], [-5.044, 11.872, 6.256], [-0.146, 6.212, 6.256], [-5.044, 6.212, 6.256], [-9.942, 11.872, 6.256], [-0.146, 0.552, 6.256], [-7.203, 14.703, 6.255], [-2.304, 9.043, 6.255], [-7.203, 9.043, 6.255], [2.594, 3.383, 6.255], [-2.304, 3.383, 6.255], [-8.447, 13.171, 6.683], [-3.549, 7.511, 6.683], [-8.447, 7.511, 6.683], [1.35, 1.851, 6.683], [1.35, 7.511, 6.683], [-8.698, 16.0, 6.681], [-3.8, 10.34, 6.681], [-8.698, 10.34, 6.681], [1.099, 4.68, 6.681], [-3.8, 4.68, 6.681], [-11.165, 9.509, 7.868], [-1.368, 9.509, 7.868], [-6.266, 9.509, 7.868], [-11.165, 15.168, 7.868], [-1.368, 3.849, 7.868], [-5.981, 12.338, 7.869], [-1.082, 6.678, 7.869], [-5.981, 6.678, 7.869], [-10.879, 12.338, 7.869], [-1.082, 1.018, 7.869], [-7.413, 13.58, 8.403], [-2.514, 7.92, 8.403], [-7.413, 7.92, 8.403], [-12.311, 13.58, 8.403], [-2.514, 2.26, 8.403], [-9.732, 16.41, 8.404], [-4.834, 10.75, 8.404], [-9.732, 10.75, 8.404], [0.064, 5.09, 8.404], [-4.834, 5.09, 8.404], [-8.828, 14.741, 9.163], [-3.93, 9.081, 9.163], [-8.828, 9.081, 9.163], [0.968, 3.421, 9.163], [-3.93, 3.421, 9.163], [-8.316, 11.911, 9.163], [-3.418, 6.251, 9.163], [-3.418, 11.911, 9.163], [-13.215, 11.911, 9.163], [1.481, 6.251, 9.163], [-6.398, 13.585, 10.206], [-1.481, 7.94, 10.214], [-6.38, 7.947, 10.208], [-11.29, 13.594, 10.197], [-1.492, 2.28, 10.204], [-10.757, 10.758, 10.198], [-5.845, 5.106, 10.213], [-5.86, 10.77, 10.215], [3.93, 5.106, 10.195], [-0.962, 5.114, 10.208], [-9.842, 9.056, 10.981], [-0.037, 9.075, 11.019], [-4.931, 9.089, 11.014], [-9.846, 14.733, 10.977], [-0.049, 3.421, 10.997], [-7.321, 11.897, 10.998], [-2.401, 6.249, 11.003], [-7.292, 6.25, 10.99], [-12.201, 11.896, 10.977], [2.492, 6.24, 10.993], [-8.758, 13.13, 11.491], [-3.814, 7.5, 11.514], [-8.738, 7.468, 11.494], [1.059, 1.824, 11.501], [1.07, 7.48, 11.528], [-13.309, 10.306, 11.476], [-3.492, 10.316, 11.508], [-8.422, 10.298, 11.517], [1.381, 4.654, 11.507], [-3.49, 4.643, 11.524], [-6.296, 12.336, 12.636], [-1.36, 6.673, 12.642], [-6.254, 6.71, 12.606], [-11.154, 12.319, 12.592], [3.552, 6.668, 12.586], [-10.886, 9.492, 12.59], [-1.061, 9.523, 12.669], [-5.987, 9.52, 12.646], [-10.879, 15.179, 12.598], [-1.083, 3.841, 12.647], [-12.295, 10.741, 13.177], [-2.505, 10.807, 13.224], [-7.445, 10.766, 13.209], [2.396, 5.118, 13.222], [-2.53, 5.125, 13.245], [-9.745, 13.613, 13.196], [-4.819, 7.954, 13.224], [-9.743, 7.928, 13.192], [0.091, 2.28, 13.21], [0.081, 7.934, 13.228], [-8.397, 14.785, 13.73], [-3.473, 9.169, 13.85], [-8.432, 9.128, 13.841], [1.408, 3.482, 13.755], [-3.491, 3.487, 13.878], [-8.757, 11.994, 13.83], [-3.852, 6.31, 13.756], [-3.879, 11.957, 13.736], [-13.619, 11.963, 13.768], [1.064, 6.301, 13.828], [-17.463, 20.761, 15.752], [-6.286, 13.522, 15.779], [-5.467, 8.485, 15.872], [-13.005, 20.294, 15.83], [-11.246, 15.981, 15.853], [-8.928, 12.169, 15.846], [-3.899, 14.661, 15.803], [-13.399, 17.447, 15.854], [-8.438, 17.599, 15.67], [-16.119, 16.49, 15.83], [-4.266, 11.801, 16.067], [-8.675, 14.948, 16.071], [-6.781, 10.722, 15.876], [-1.392, 11.692, 15.743], [-11.002, 18.511, 15.639], [-11.178, 13.512, 15.59], [-6.101, 16.21, 15.698], [-15.444, 19.094, 15.899], [-14.089, 14.806, 16.07], [-18.161, 18.124, 16.09], [-2.864, 11.85, 18.112], [-7.062, 15.741, 18.046], [-5.855, 11.353, 18.152], [-14.863, 23.802, 18.078], [-10.938, 19.858, 17.977], [-9.963, 15.367, 18.142], [-8.831, 10.643, 17.89], [-13.746, 19.219, 17.987], [-12.506, 14.634, 18.001], [-16.74, 18.681, 18.141], [-4.01, 9.3, 18.003], [-7.839, 13.115, 18.028], [-2.064, 14.382, 17.982], [-15.721, 21.136, 17.932], [-11.847, 17.24, 18.036], [-10.76, 12.446, 18.08], [-4.928, 13.838, 18.025], [-14.721, 16.67, 18.049], [-8.875, 17.847, 18.07], [-12.835, 21.714, 17.997], [-17.1, 20.407, 20.165], [-6.324, 13.05, 20.165], [-5.344, 8.522, 20.165], [-14.161, 20.973, 20.165], [-10.242, 17.012, 20.165], [-9.263, 12.484, 20.165], [-3.384, 13.616, 20.165], [-13.181, 16.446, 20.165], [-7.303, 17.578, 20.165], [-11.222, 21.539, 20.165], [-4.364, 11.068, 20.165], [-8.283, 15.03, 20.165], [-7.303, 10.502, 20.165], [-16.121, 22.954, 20.165], [-12.202, 18.992, 20.165], [-11.222, 14.464, 20.165], [-5.344, 15.596, 20.165], [-15.141, 18.426, 20.165], [-9.263, 19.558, 20.165], [-18.08, 17.86, 20.165], [-2.79, 10.869, 22.381], [-6.709, 14.831, 22.381], [-5.729, 10.303, 22.381], [-14.547, 22.755, 22.381], [-10.628, 18.793, 22.381], [-9.648, 14.265, 22.381], [-3.77, 15.397, 22.381], [-13.567, 18.227, 22.381], [-12.587, 13.699, 22.381], [-16.506, 17.661, 22.381], [-18.465, 19.642, 22.381], [-7.689, 12.284, 22.381], [-1.811, 13.416, 22.381], [-15.526, 20.208, 22.381], [-11.608, 16.246, 22.381], [-5.729, 17.378, 22.381], [-4.75, 12.85, 22.381], [-14.547, 15.68, 22.381], [-8.668, 16.812, 22.381], [-12.587, 20.774, 22.381]]}, "notes_on_the_results": {"warnings": ["The first layer's atoms have moved sideways against one another by 0.8 Å in rms, so that layer has turned or rearranged under the rest of the film, and the results are for that structure. In PET-MAD this placing takes 1.05 J/m² to part, against a median of 1.04 for all 16.", "Relaxed from where they part, the two sides would give 1.55 J/m². The work to part is less, since a side lies lower when it's relaxed as it was first made."]}, "run_times": ["search of a film's placings with PET-MAD (200 atoms): 275 s on 16 vCPUs (AMD EPYC).", "r²SCAN+rVV10 relaxation of a slab, 5 runs (80 to 200 atoms): 76 to 1,073 s each on 16 vCPUs (AMD EPYC, Intel Xeon)."]}